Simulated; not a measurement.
{"material": "amorphous Ge₄₀Te₃₆Se₂₄", "nominal_atomic_percent": {"Ge": 40.0, "Se": 24.0, "Te": 36.0}, "how_its_cells_were_made": "A learned potential (a NEP) cooled 6 melts of about 100 atoms (starting temperature 1200 K) at 0.7 K/ps, under 0.3 GPa, and another, PET-MAD, annealed them. VASP, in r²SCAN+rVV10 without spin, then relaxed each glass's atoms and volume at 0 K. The melts were cooled under a load, which was chosen to bring six trial glasses near their measured densities. So fast a quench leaves more disorder than a real glass has, and the composition may really crystallise or unmix.", "cell": "Number 4 of 6. One cell's values scatter about the glass's.", "atoms_in_the_cell": {"Ge": 40, "Se": 24, "Te": 36}, "structure": {"method": "A learned potential's quench, last relaxed in r²SCAN+rVV10 by our DFT code.", "cubic_cell_side_angstrom": 14.461, "positions_angstrom": {"Ge": [[14.41, 10.55, 3.82], [5.41, 3.09, 10.69], [5.96, 12.34, 0.11], [8.54, 7.41, 9.13], [10.17, 0.05, 9.38], [11.15, 12.17, 3.84], [1.84, 7.86, 11.48], [3.44, 13.72, 6.97], [0.66, 14.15, 9.78], [12.42, 4.15, 11.88], [9.69, 3.6, 9.68], [7.38, 6.42, 2.94], [5.01, 11.03, 9.0], [0.13, 5.71, 14.22], [10.93, 1.22, 2.66], [12.28, 11.78, 10.39], [3.61, 7.11, 9.86], [4.73, 9.89, 11.37], [5.72, 2.85, 14.06], [11.61, 8.25, 10.24], [5.36, 9.66, 2.49], [4.27, 6.93, 4.01], [1.99, 3.75, 2.29], [3.38, 13.94, 11.96], [8.66, 11.35, 9.63], [4.63, 0.86, 1.07], [12.03, 12.21, 1.51], [2.67, 1.16, 3.83], [10.68, 9.08, 2.37], [12.3, 7.78, 6.05], [1.59, 3.56, 11.16], [11.31, 4.18, 4.95], [3.5, 6.92, 1.51], [2.36, 10.08, 4.74], [1.56, 6.96, 7.04], [7.28, 4.92, 6.48], [13.33, 2.91, 8.52], [13.79, 8.44, 11.56], [9.62, 3.05, 1.6], [6.69, 14.26, 7.68]], "Se": [[6.71, 11.57, 2.24], [7.42, 5.24, 8.93], [4.94, 0.69, 3.53], [3.86, 1.96, 12.4], [1.95, 7.55, 4.66], [1.61, 1.46, 1.66], [13.21, 7.61, 13.81], [5.7, 8.78, 4.68], [1.1, 1.8, 8.73], [3.03, 10.09, 2.31], [0.46, 5.57, 2.12], [13.97, 10.85, 11.76], [2.02, 3.35, 4.64], [2.71, 9.74, 12.72], [9.86, 14.15, 4.14], [6.26, 4.6, 12.48], [12.99, 11.84, 5.3], [4.47, 1.23, 7.64], [5.47, 7.58, 11.27], [13.14, 13.33, 8.75], [12.69, 2.45, 3.67], [11.28, 10.21, 8.88], [13.66, 3.57, 13.82], [4.06, 4.45, 1.41]], "Te": [[2.34, 12.24, 8.86], [0.71, 14.3, 12.33], [12.05, 1.86, 10.74], [8.03, 1.53, 10.12], [14.28, 8.91, 7.49], [9.36, 12.78, 7.43], [11.85, 0.1, 0.5], [3.72, 8.44, 7.71], [11.37, 4.95, 2.16], [6.81, 10.7, 12.75], [7.15, 0.17, 14.44], [10.95, 6.53, 8.37], [0.08, 11.75, 1.49], [6.38, 13.06, 10.15], [2.39, 5.74, 12.96], [10.6, 10.52, 0.16], [10.37, 2.45, 7.02], [9.12, 6.29, 5.34], [9.29, 8.1, 11.58], [5.92, 7.84, 0.68], [13.48, 5.35, 5.85], [9.74, 2.37, 13.53], [9.51, 10.21, 4.43], [9.94, 4.92, 12.52], [7.36, 9.42, 7.93], [13.08, 8.3, 3.19], [3.33, 4.59, 9.27], [13.96, 5.2, 10.0], [1.48, 13.84, 5.26], [4.86, 4.81, 5.54], [5.42, 12.15, 6.3], [10.35, 12.91, 11.69], [7.82, 2.36, 6.05], [7.26, 3.78, 2.21], [3.41, 12.89, 0.06], [9.51, 6.92, 1.29]]}}, "density": {"method": "The volume that VASP's r²SCAN+rVV10 gave after the learned potential's quench.", "known_error": "It was about 4% under the measured density in 32 chalcogenide glasses and films.", "g_per_cm3": 5.16}, "thermal_conductivity": {"method": "Calculated by the harmonic theory of Allen and Feldman, in r²SCAN+rVV10 without spin, by our plane-wave PAW DFT code. That relaxed the cell's atoms again at its volume, to 0.003 eV/Å, and found its force constants by perturbation theory, at 300 eV and Γ. They were interpolated to 4×4×4 wavevectors. The long-ranged forces of the Born charges are left out in this cell, where the filled and empty levels at that k-point, which may be a defect's, lie within 0.5 eV, and the levels there are smeared by 0.05 eV. A mode's diffusivity sums its couplings to the others by the heat flux, and we gave that sum's delta function a Gaussian's standard deviation of 0.33 meV, which is four spacings of the lower half of the modes. The modes have Bose–Einstein statistics, and the structure is frozen at every temperature. Anharmonicity, the long free paths of sound waves, any electrons' heat and a film's interfaces are left out.", "known_error": "It usually reads low, and it failed its check on changes. For about 35 chalcogenide glasses and films at room temperature, it gave a median of about 0.75 of the measured value, and 0.6 to 1.15 for eight in ten. Most bulk selenides read about 0.7, as did Ge₂Sb₂Te₅, the best-measured film, while one laboratory's films and two Te-rich glasses mostly read high. It followed the changes among bulk Ge–Ga–Se glasses, but among like tellurides it did worse than assuming none. Other temperatures are unchecked, and many such glasses soften or crystallise below 600 K.", "at_300_k_w_per_m_k": 0.159, "along_x_y_and_z_at_300_k_w_per_m_k": [0.154, 0.192, 0.13], "by_temperature_w_per_m_k": {"100 K": 0.148, "150 K": 0.154, "200 K": 0.157, "250 K": 0.158, "300 K": 0.159, "400 K": 0.16, "500 K": 0.16, "600 K": 0.16}}, "run_times": ["r²SCAN+rVV10 relaxation, perturbation theory and Allen–Feldman sums in our DFT code (100 atoms): 959 s on 16 vCPUs (AMD EPYC)."]}